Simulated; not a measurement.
{"formula": "NaAlGeSe3", "space_group": "P2_1/m", "property": "effective masses", "method": {"name": "r²SCAN+rVV10 without spin–orbit coupling or phonons, as the bare bands' conductivity masses, averaged over each edge's carriers at 300 K", "program": "The DFT code and BoltzTraP2 26.3.1", "known_error": "In our tests against HSE06 with spin–orbit coupling, r²SCAN's mean masses were 8% off for the electrons of 12 semiconductors and 13% off for the holes of nine, which were mostly too light."}, "notes": ["The layers lie in the ab plane.", "A carrier's mass is the harmonic mean over directions.", "The distance to the next band is the least at one k-point, among the states within 0.1 eV of the edge.", "Coordinates of k are in the reciprocal axes of the conventional cell.", "The remaining notes are on the crystal's structure and ground state.", "The gap in r²SCAN+rVV10 is typically 20 to 30% too narrow, by our tests."], "structure": {"cell": {"a": 6.931, "b": 3.749, "c": 10.81, "beta": 101.77}, "sites": [["Na", "2e", 0.0431, 0.25, 0.1624], ["Al", "2e", 0.5448, 0.25, 0.1497], ["Ge", "2e", 0.381, 0.25, 0.5579], ["Se", "2e", 0.2773, 0.25, 0.9472], ["Se", "2e", 0.6377, 0.25, 0.7567], ["Se", "2e", 0.8045, 0.25, 0.3585]], "relaxed_in": "r²SCAN+rVV10", "starting_structure": "a calculated one from the Open Quantum Materials Database"}, "values": {"electron_mass_mₑ": 0.35, "electron_masses_by_direction_mₑ": {"along b": 0.16, "at 5° from c": 0.45, "at 5° from the normal to the bc plane": 4.7}, "electron_mass_within_layers_mₑ": 0.31, "electron_density_of_states_mass_mₑ": 0.9, "effective_density_of_conduction_states_at_300_K_per_cm3": 2.1e+19, "conduction_bottom_at": "near k = (0.35, 0, −0.55)", "distance_to_the_next_conduction_band_eV": 0.77, "hole_mass_mₑ": 0.86, "hole_masses_by_direction_mₑ": {"along b": 0.34, "at 20° from [10−1]": 2.6, "at 5° from [101]": 4.8}, "hole_mass_within_layers_mₑ": 0.61, "hole_density_of_states_mass_mₑ": 3.1, "effective_density_of_valence_states_at_300_K_per_cm3": 1.3e+20, "valence_top_at": "near k = (0.02, 0.09, 0.19)", "distance_to_the_next_valence_band_eV": 0.43}, "ground_state": {"method": "r²SCAN+rVV10", "program": "dft", "energy_above_hull_meV_per_atom": 36, "magnetic_order": "none"}, "run_times": {"this_property": ["r²SCAN+rVV10 single point with band energies, 6 runs (12 atoms, 36 k-points): from 9 s (bands at 59 k-points) to 30 s (bands at 320 k-points) on 16 vCPUs (Intel Xeon), summing to 1.7 min.", "r²SCAN+rVV10 single point with band energies (12 atoms, 36 k-points, bands at 2 k-points): 13 s on 4 vCPUs (Intel Xeon).", "BoltzTraP2, band interpolation and Boltzmann transport (12 atoms, 2 bands, 758 irreducible k-points): 27 s on 4 vCPUs (AMD EPYC).", "Together these used 30 vCPU-minutes."]}}